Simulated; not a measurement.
{"formula": "La2EuH8", "space_group": "Immm", "property": "relaxed structure and formation energy", "method": {"name": "r²SCAN", "program": "dft", "known_error": "On compounds other than oxides and halides in our tests, it missed measured formation enthalpies by 0.06 eV per atom and volumes by 1.6% on average. Its competing phases and elements may have used any of our builds. Put on one zero, their energies agreed within 0.13 meV per atom in nine of ten, but about one magnetic run in fifty ended in another state."}, "notes": ["A learned potential took the relaxation's first steps, and DFT finished it. No distortion of lower symmetry was looked for, except any that an order of spins or orbitals brings, so the crystal may be unstable against one.", "The hull is built from a list of measured and predicted phases of these elements, in the same method. Most of those were relaxed by a learned potential and then loosely by DFT, which in a few left the potential's cell as it was.", "The formation energy leaves out zero-point energy, which matters with so much hydrogen.", "A label such as H1 counts that element's sites, in the structure's order.", "Our list of phases has no other structure of this formula, so none was compared.", "r²SCAN can make the volume of a compound of divalent Eu 5% too small.", "r²SCAN can choose the wrong magnetic order in a metal."], "caution": "Some of these results are doubtful; see the notes after them.", "structure": {"cell": {"a": 3.994, "b": 5.516, "c": 11.915}, "sites": [["La", "4i", 0, 0, 0.3236], ["Eu", "2a", 0, 0, 0], ["H", "4h", 0, 0.2251, 0.5], ["H", "4j", 0.5, 0, 0.1787], ["H", "8l", 0, 0.2689, 0.1544]], "relaxed_in": "r²SCAN", "before_relaxation": {"source": "a guess, made by putting other elements into another crystal's structure, and relaxing or resizing it with learned potentials", "space_group": "Immm", "cell": {"a": 3.999, "b": 5.535, "c": 11.885}, "sites": [["La", "4i", 0, 0, 0.3237], ["Eu", "2a", 0, 0, 0], ["H", "4h", 0, 0.2243, 0.5], ["H", "4j", 0.5, 0, 0.1807], ["H", "8l", 0, 0.2681, 0.154]]}}, "values": {"formation_energy_eV_per_atom": -0.69, "energy_above_hull_meV_per_atom": 0, "cohesive_energy_eV_per_atom": 3.3, "band_gap_eV": 0.0, "states_at_fermi_level_per_eV_per_atom": 0.17, "unenhanced_sommerfeld_coefficient_mJ_per_K2_per_mol_of_atoms": 0.4, "density_g_per_cm3": 5.54, "volume_Å3_per_atom": 11.93, "magnetic_order": "ferromagnetic", "kind_of_order_is_decided_in_this_method": true, "net_moment_μB_per_formula_unit": 7.0, "dimensions_of_bonding": 3, "is_polar": false, "nearest_neighbours_Å": {"Eu–H": 2.36, "H–H": 2.36, "La–H": 2.38}, "neighbours": {"La": "12 H at 2.38 to 2.76 Å, 6 La (4 at 3.83 and 2 at 3.99 Å) and 5 Eu (1 at 3.86 and 4 at 4.00 Å) [distorted LaH₁₂ anticuboctahedron]", "Eu": "12 H (4 at 2.36, 4 at 2.51 and 4 at 2.92 Å) and 2 La at 3.86 Å (La–Eu–La 180°) [distorted EuH₁₂ cuboctahedron]", "H1": "2 La at 2.44 Å and 2 Eu at 2.51 Å", "H2": "2 H at 2.36 Å (65° apart), 4 La (2 at 2.64 and 2 at 2.76 Å) and 2 Eu at 2.92 Å", "H3": "1 Eu at 2.36 Å and 3 La (2 at 2.38 and 1 at 2.50 Å)"}, "shortest_distances_of_other_pairs_Å": {"Eu–Eu": 3.99}, "lowest_mixture_of_other_formulas": [{"formula": "LaH3", "space_group": "P6_3cm", "share_of_atoms": 0.727, "formation_energy_eV_per_atom": -0.683, "structure_is_by_analogy": true}, {"formula": "EuH2", "space_group": "Pnma", "share_of_atoms": 0.273, "formation_energy_eV_per_atom": -0.683, "structure_is_from": "the Materials Project"}], "energy_above_that_mixture_meV_per_atom": -7}, "notes_on_the_results": {"notes": ["The states at the Fermi level are averaged over about 0.1 eV. Its bands overlap so little that this average may be what gives it most of them, so they and the Sommerfeld coefficient are only rough.", "Through its 12 H, La shares faces with 6 La and 5 Eu, an edge with 1 La, and corners with 2 La and 2 Eu. Through its 12 H, Eu shares faces with 10 La and 2 Eu, and corners with 4 La.", "The formation energy is relative to double hcp La, distorted bcc Eu (antiferromagnetic in r²SCAN) and H₂ molecules.", "The relaxed crystal is itself among the listed phases, one built by analogy with a form of BaLa₂H₈.", "It has no gap, as the valence and conduction bands overlap, by at least 0.20 eV. r²SCAN puts europium's filled 4f states too high, which often closes a gap, and then makes its magnetic order unreliable. In that functional the crystal's electrons nearly fill whole bands, so the real one may well be a semiconductor."]}, "run_times": {"relaxation_and_ground_state": ["The learned potential PET-OMat, first guess at the structure, which DFT may not use (11 atoms): 7 s on 4 vCPUs (Intel Xeon).", "r²SCAN single point, 2 runs (11 atoms, spin-polarised): 11 s (72 k-points) and 22 s (320 k-points, light settings) on 4 vCPUs (Intel Xeon).", "r²SCAN single point, 11 runs (spin-polarised): from 7 s (11 atoms, 480 k-points, light settings) to 34 s (44 atoms, 120 k-points, light settings) on 16 vCPUs, summing to 2.2 min.", "r²SCAN relaxation (11 atoms, 320 k-points, spin-polarised, 6 steps): 19 s on 16 vCPUs (Intel Xeon).", "r²SCAN single point with band energies, 6 runs (11 atoms, 648 k-points, spin-polarised): from 8 s (bands at 22 k-points) to 26 s (bands at 915 k-points) on 16 vCPUs (Intel Xeon), summing to 85 s.", "Together these used 66 vCPU-minutes."]}}